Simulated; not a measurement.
{"formula": "InPS4", "space_group": "P2_1/c", "property": "electric field gradients and quadrupole couplings", "method": {"name": "r²SCAN+rVV10", "program": "dft", "known_error": "In our tests on 74 crystals, 83 quadrupole couplings of various elements lay typically 10% from the measured ones, and within 25% four times in five, though small ones can be far off."}, "notes": ["The gradients are for atoms at rest. Vzz is the tensor's principal value of largest size. A coupling is the size of eQVzz/h, for the isotope's tabulated quadrupole moment Q (Stone, IAEA, INDC(NDS)-0833, 2021). A site's number counts its element's sites in the structure's order.", "Spin–orbit coupling is left out, which can move the gradients at and beside In. In our tests it moved some heavy elements' by next to nothing, and Bi's in Bi₂Se₃ by over half.", "The remaining notes are on the crystal's structure and ground state.", "The gap in r²SCAN+rVV10 is typically 20 to 30% too narrow, by our tests."], "caution": "Some of these results are doubtful; see the notes after them.", "values": {"sites": {"In": {"Vzz_1e21_V_per_m2": 11.8, "asymmetry": 0.35, "Vzz_axis": "at 76° to its shortest bond (to S)", "isotope": "115In", "quadrupole_coupling_size_MHz": 221, "highest_NQR_line_MHz": 36.5}, "P": {"Vzz_1e21_V_per_m2": 0.64, "asymmetry": 0.21}, "S1": {"Vzz_1e21_V_per_m2": 17.6, "asymmetry": 0.63, "isotope": "33S", "quadrupole_coupling_size_MHz": 29.6, "highest_NQR_line_MHz": 15.7}, "S2": {"Vzz_1e21_V_per_m2": -17.0, "asymmetry": 0.96, "isotope": "33S", "quadrupole_coupling_size_MHz": 28.5, "highest_NQR_line_MHz": 16.3}, "S3": {"Vzz_1e21_V_per_m2": 17.8, "asymmetry": 0.68, "isotope": "33S", "quadrupole_coupling_size_MHz": 29.8, "highest_NQR_line_MHz": 16.0}, "S4": {"Vzz_1e21_V_per_m2": -16.6, "asymmetry": 1.0, "isotope": "33S", "quadrupole_coupling_size_MHz": 27.9, "highest_NQR_line_MHz": 16.1}}}, "structure": {"cell": {"a": 8.393, "b": 8.218, "c": 11.914, "beta": 134.8}, "sites": [["In", "4e", 0.1212, 0.0238, 0.3812], ["P", "4e", 0.1554, 0.2574, 0.6495], ["S", "4e", 0.1827, 0.7597, 0.982], ["S", "4e", 0.2351, 0.2146, 0.0224], ["S", "4e", 0.2814, 0.0446, 0.7764], ["S", "4e", 0.3035, 0.034, 0.2848]], "relaxed_in": "r²SCAN+rVV10", "starting_structure": "a guess, made by putting other elements into another crystal's structure, and relaxing or resizing it with learned potentials"}, "ground_state": {"method": "r²SCAN+rVV10", "program": "dft", "energy_above_hull_meV_per_atom": 24, "magnetic_order": "none"}, "notes_on_the_results": {"notes": ["By Löwdin's projections, In's p orbital along the axis of Vzz holds 0.46 electrons, and the two across it 0.52 each on average. These counts move charge from anions to cations, so they compare only between sites with like neighbours, and to about 0.03 electron. In our tests an imbalance of under 0.2 electron followed the gradient poorly.", "Where the asymmetry is near 1, Vzz's sign and axis say little.", "The remaining notes are on the crystal's structure and ground state.", "Another structure of this formula, a measured one (COD 2106498) in space group I-4, lies 23 meV per atom below the crystal."]}, "run_times": {"this_property": ["r²SCAN+rVV10 single point with electric field gradients (24 atoms, 90 k-points): 17 s on 16 vCPUs (AMD EPYC).", "r²SCAN+rVV10 single point (24 atoms, 90 k-points): 27 s on 16 vCPUs (AMD EPYC).", "Together these used 12 vCPU-minutes."]}}